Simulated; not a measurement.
{"formula": "Zr6Zn23", "space_group": "Fm-3m", "property": "orbital make-up of the electronic states", "method": {"name": "r²SCAN, with Löwdin's projections of the states", "program": "our DFT code", "known_error": "In our tests on 61 crystals, our DFT code and VASP agreed within 0.05 eV on a centre and 1 point on a share nine times in ten, but another choice of orbitals often changes a share by 10 to 60% of itself, and typically moves a centre by 0.1 eV, or by 0.3 for an early metal's d and 0.7 for a metal's p."}, "notes": ["Our DFT code projects the states on free atoms' orbitals, made orthogonal by Löwdin's method, and our own script averages over energy, so counts and shares are approximate.", "A shell's centre is the mean energy of the middle 80% of its filled states, over all its element's atoms, and its marks are the means around their 10% and 90% points. Its count includes its share of the bonds, so a formally empty shell has one too.", "In our tests against measurement (in arXiv:1505.05245 and arXiv:2007.11150), r²SCAN put the d states of Zn and Cd 1.6 to 3.2 eV too high.", "Energies are from the Fermi level, and states are counted down to −17 eV. A shell may have gaps between its marks, so its centre is a mean and needn't be a level. Weight in a distant band can pull a mark far out, and the centre too.", "Densities of states are of both spins, and are converged to about 5%, except beside narrow peaks and in dips. Those at the Fermi level are averaged over about 0.1 eV, so beside a steep edge they take in its tail.", "The rest of the states lies in shells that aren't named, such as most elements' outer s, or in no orbital, as between the atoms. Most metals' empty p shells aren't projected on, so their neighbours' counts and shares take in part of that weight."], "structure": {"cell": {"a": 12.167}, "sites": [["Zr", "24e", 0.3089, 0, 0], ["Zn", "4a", 0, 0, 0], ["Zn", "24d", 0, 0.25, 0.25], ["Zn", "32f", 0.1211, 0.1211, 0.1211], ["Zn", "32f", 0.3316, 0.3316, 0.3316]], "relaxed_in": "r²SCAN", "starting_structure": "a calculated one from the Alexandria database"}, "values": {"filled_shells": {"Zr 4d": {"electrons_per_atom": 3.6, "centre_eV": -1.76, "lower_mark_eV": -5.5, "upper_mark_eV": -0.3}, "Zn 3d": {"electrons_per_atom": 10.0, "centre_eV": -7.85, "lower_mark_eV": -8.6, "upper_mark_eV": -7.3}}, "states_at_the_fermi_level_per_eV_per_atom": 0.47, "mean_states_per_eV_per_atom_in_ranges_from_the_fermi_level": {"−1.5 to 0 eV": 0.42, "−0.3 to 0 eV": 0.39, "0 to 0.3 eV": 0.44, "0 to 1.5 eV": 0.38}, "shares_at_the_fermi_level_percent": {"Zr 4d": 62, "Zn 3d": 2, "the rest": 36}, "states_at_the_fermi_level_per_eV_per_atom_of_its_element": {"Zr 4d": 1.41, "Zn 3d": 0.011}}, "ground_state": {"method": "r²SCAN", "program": "our DFT code", "energy_above_hull_meV_per_atom": 15, "magnetic_order": "none"}, "notes_on_the_results": {"notes": ["Within 1.5 eV of the Fermi level the density of states, per eV and atom and averaged over about 0.1 eV, is highest (0.54) at +0.45 eV. It stays above half of that from −2.78 to +0.62 eV, which reaches beyond those 1.5 eV. Within 1.5 eV of the Fermi level it is lowest (0.21) at +0.70 eV."]}, "run_times": {"this_property": ["Our DFT code, r²SCAN single point with density of states (29 atoms, 5×5×5 k-mesh, 10×10×10 k-mesh for the density of states): 50 s on 16 vCPUs (Intel Xeon)."]}}